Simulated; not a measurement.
{"formula": "VCrMn2", "space_group": "P4/mmm", "property": "magnetocrystalline anisotropy and orbital moments", "method": {"name": "r²SCAN with spin–orbit coupling, in the projected form, by second variation, summed by tetrahedra", "program": "dft", "known_error": "On 20 ferromagnetic metals in our tests, given their measured structures and orders, it had the measured easy direction for 16 and the anisotropy constant within a factor of two for 10, but another order can reverse its sign. r²SCAN has no unique form for spins that can tilt. On 60 random magnets with small cells, in the DFT code but with smearing, older PAW data and coarser k-meshes, the spin–orbit part in its multicollinear form, which we trust less, differed from the projected form's by a median of 21%, and had the other sign for 6. In the projected form, second variation came within 10% of self-consistent runs for 56 of the 58 of those that had both."}, "notes": ["In the calculated order, spins are opposed in all of the Mn–V pairs at 2.60 Å and in all of the Cr–Mn pairs at 2.64 Å. The real crystal's pattern can be another.", "The anisotropy is for 0 K, and includes the dipolar energy. We haven't tested the orbital moments against measurements.", "The remaining notes are on the crystal's structure and ground state.", "r²SCAN can give a metal moments that are too large, or that the real one lacks, and can choose the wrong order.", "r²SCAN's large moments on Mn made several metals' volumes over 5% too large in our tests."], "caution": "Some of these results are doubtful; see the notes after them.", "values": {"anisotropy_constant_MJ_per_m3": 0.02, "anisotropy_energy_meV_per_magnetic_atom": 0.0017, "easy_axis": "c", "direction_is_clear_of_the_k_point_error": false, "spin_magnetisation_T": 0.2, "orbital_moments_μB": {"spins along c": {"V": -0.023, "Cr": -0.015, "Mn": 0.008}, "spins along a": {"V": -0.022, "Cr": -0.015, "Mn": 0.008}}}, "structure": {"cell": {"a": 3.024, "c": 6.053}, "sites": [["V", "1a", 0, 0, 0], ["Cr", "1b", 0, 0, 0.5], ["Mn", "2h", 0.5, 0.5, 0.2449]], "relaxed_in": "r²SCAN", "starting_structure": "a calculated one from the Alexandria database"}, "ground_state": {"method": "r²SCAN", "program": "dft", "energy_above_hull_meV_per_atom": 0, "magnetic_order": "ferrimagnetic"}, "notes_on_the_results": {"notes": ["Spin–orbit coupling is added to the collinear state by second variation. In r²SCAN the spin moments within atomic spheres are V −2.10, Cr −2.97, Mn 3.33 μB. The magnetic atoms are taken to be those of V, Cr and Mn.", "The easy axis comes out as c. Spins at right angles to it, along a, cost 0.0017 meV per magnetic atom more, so K = 0.0202 MJ/m³, to within about 0.0116 from the k-points and how they are summed. K is too near its error, so which direction is easier isn't settled.", "In meV per magnetic atom, the energy along a less that along c is made of +0.0028 from spin–orbit coupling in second variation with smearing, +0.0003 from removing the smearing and −0.0013 from the dipolar fields between the atoms (without a sample's shape). Half the change in each element's spin–orbit energy is V +0.0031, Cr −0.0009, Mn +0.0006. That splits what two elements cause together equally between them, and would add up to the first part if second order were exact.", "Orbital moments are means over a site's atoms, projected on orthogonalised (Löwdin) atomic orbitals, in second variation, and positive where parallel to the atom's spin.", "The anisotropy field 2|K|/M would be 0.249 T and the hardness 0.78, but no field, magnetic hardness or energy product is given as a value, since K's sign isn't settled.", "The dipolar part is summed over the spin density of the run without spin–orbit coupling. It leaves out each atom's field on itself, taking an atom to be all the points that lie nearest to it. With touching spheres as the atoms, it would be −0.0011 meV per magnetic atom, in place of −0.0013.", "In its projected form, r²SCAN sees the spin density only along the direction that is being tested, so a tilt of the spins away from that direction has no exchange field.", "The finest k-mesh has 6,912 points. The directions' energies are summed on it by tetrahedra, which have no smearing but converge more slowly with the k-mesh. The density, the spin and orbital moments and the elements' shares have a Gaussian smearing of 0.1 eV. The PAW data and the cutoff, of 528 eV, are the defaults of the DFT code."]}, "run_times": {"this_property": ["r²SCAN single point (4 atoms, 864 k-points, spin-polarised): 9 s on 4 vCPUs (Intel Xeon).", "NumPy and SciPy, dipolar sum over the spin density: 1 s on 4 vCPUs (Intel Xeon).", "r²SCAN single point with force-theorem magnetic anisotropy, continued from the converged state (4 atoms, 864 k-points, 6,912-point k-mesh for the non-self-consistent bands, spin-polarised): 62 s on 4 vCPUs (Intel Xeon).", "Together these used 4.8 vCPU-minutes."]}}